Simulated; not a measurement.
{"formula": "Ag4MgO6", "space_group": "R-3m", "property": "band gap under pressure", "method": {"name": "r²SCAN, from cells of slightly less and more volume with the shape and atoms relaxed, at 0 K", "program": "dft", "known_error": "In our tests of r²SCAN on nine mostly stiff crystals without moments, the gap's dE/d ln V was on average 1.0 eV from the measured one and its dE/dP 7 meV per GPa, though a soft crystal's error per GPa can be many times that."}, "caution": "The crystal's structure or ground state is in some doubt; see the notes after the results.", "structure": {"cell": {"a": 6.737, "c": 13.396}, "sites": [["Ag", "3a", 0, 0, 0], ["Ag", "9e", 0.5, 0, 0], ["Mg", "3b", 0, 0, 0.5], ["O", "18h", 0.1371, 0.8629, 0.6004]], "relaxed_in": "r²SCAN", "starting_structure": "a calculated one from the Materials Project"}, "values": {"gap_slope_with_pressure_meV_per_GPa": -22.9, "gap_slope_with_log_volume_eV": 1.43, "least_direct_gap_slope_with_log_volume_eV": 1.41, "hydrostatic_bulk_modulus_GPa": 62.4}, "ground_state": {"method": "r²SCAN", "program": "dft", "energy_above_hull_meV_per_atom": 88, "band_gap_eV": 0.13, "magnetic_order": "none"}, "notes_on_the_results": {"notes": ["With 1% less and more volume (steps of 0.01 in ln V), and the shape and atoms relaxed, the pressure changes by +0.64 and −0.61 GPa, which is a bulk modulus of 62.4 GPa. Each 1% of volume changes a by 0.18% and c by 0.65%.", "The r²SCAN gap changes by −14 meV when squeezed and by +14 meV when stretched, so dE/d ln V is 1.43 eV and dE/dP is −22.9 meV per GPa.", "The least direct gap changes by −14 meV when squeezed and by +14 meV when stretched, so its dE/d ln V is 1.41 eV and its dE/dP is −22.6 meV per GPa.", "The remaining notes are on the crystal's structure and ground state.", "In r²SCAN, a gap as narrow as this crystal's is often half the real one, or less."]}, "run_times": {"this_property": ["r²SCAN relaxation in a fixed cell, 5 runs (11 atoms, 7×7×7 k-mesh): from 4 s to 12 s (both of those: 1 step) on 16 vCPUs, summing to 36 s.", "r²SCAN single point with band energies, 2 runs (11 atoms, 175 k-points, bands at 92 k-points): 24 s each on 4 vCPUs (Intel Xeon).", "Together these used 13 vCPU-minutes."]}}